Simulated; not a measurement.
{"formula": "Hf2PtZn", "space_group": "Amm2", "property": "optical response and colour of a metal", "method": {"name": "r²SCAN", "program": "dft", "known_error": "In our tests on 21 metals, its reflectance near 633 nm missed the measured one by 4 percentage points in the median, but by 19 to 28 in copper, TiN and AuAl₂, and in an earlier test by 38 in VN."}, "notes": ["The spectrum is that of independent particles, without local fields or spin–orbit coupling. The free electrons' damping isn't calculated, but taken as 0.1 eV. The transitions between bands are smeared by 0.1 eV, and their lifetimes, which would smooth peaks and dips, are left out.", "A reflectance is a flat surface's at normal incidence, and the colour is that of its mirror reflection in daylight. They and ε are means over polarisations. The film is free-standing and has that mean ε, and the sunlight is AM1.5G. The sphere is far smaller than the wavelength, and a value for a range is a mean over photon energy. The dip is the lowest clear local minimum from 390 to 750 nm, and its place is only rough.", "The lowest plasmon is taken as the first energy at which ε₁ rises through zero with an ε₂ under 2, or under 5 if that zero is sharp. The strongest peak of energy loss can lie far higher. Over 8 eV ε₁ often grazes zero, so the plasmon can be many eV wide, and another zero could have counted. Its energy hasn't been tested against measurement."], "values": {"unscreened_plasma_energy_of_free_electrons_eV": 3.85, "least_unscreened_plasma_energy_over_polarisations_eV": 3.15, "polarisation_of_plasmon_and_onset": "along b", "lowest_plasmon_eV": 14.73, "interband_onset_eV": null, "reflectance_percent": {"450 nm": 44, "550 nm": 57, "633 nm": 55, "650 nm": 54}, "permittivity_at_633_nm": {"ε1": 0.21, "ε2": 22}, "dip_in_reflectance": {"wavelength_nm": 660, "reflectance_percent": 54}, "interband_ε2": {"0.5 eV": 46, "0.75 eV": 43, "1 eV": 42, "1.25 eV": 27, "1.5 eV": 26, "2 eV": 22, "3 eV": 10, "5 eV": 10}, "colour_CIELAB": {"L*": 79, "a*": -3, "b*": 11, "C*": 11}, "sunlight_absorbed_by_an_opaque_piece_percent": 43, "daylight_through_a_10_nm_film_percent": 26, "width_of_hyperbolic_range_eV": 0.0, "absorption_of_a_small_sphere_in_water_um2_per_um3": {"400 to 700 nm": 19, "700 to 1350 nm": 5.2}, "mean_interband_ε2_from_800_to_2500_nm": 36}, "structure": {"cell": {"a": 4.227, "b": 3.396, "c": 10.244}, "sites": [["Hf", "2a", 0, 0, 0], ["Hf", "2b", 0.5, 0, 0.2951], ["Pt", "2a", 0, 0, 0.7296], ["Zn", "2b", 0.5, 0, 0.5659]], "relaxed_in": "r²SCAN", "starting_structure": "a calculated one from the Alexandria database"}, "ground_state": {"method": "r²SCAN", "program": "dft", "energy_above_hull_meV_per_atom": 50, "magnetic_order": "none"}, "notes_on_the_results": {"notes": ["The free electrons' plasma energy is 3.85 eV (3.2 along a, 4.7 along b and 3.5 along c). The plasmon is given for light polarised along b, where the crystal conducts best. That polarisation's ε₁ first rises through zero at 3.89 eV, but with an ε₂ of 7.6 that is too damped to count as a plasmon. The lowest zero that is sharp, or has little loss, is the plasmon at 14.73 eV.", "Up to 8 eV, the mean ε₂ of the transitions between bands has a local peak of 11 at 4.7 eV. For light polarised along b, the ε₂ of the transitions between bands is already over 1 at 0.3 eV, the lowest energy that is looked at, so no onset is given. A clear window, in which it stays under 1 just above the plasmon, is looked for only where the plasmon lies under 5 eV.", "At 633 nm, by axis, ε is 1.5 + 19i along a, −2.0 + 21i along b and 1.1 + 26i along c. Depending on the polarisation, it reflects 51% along a, 56% along b and 57% along c, a contrast of 6 points.", "Between 0.5 and 5 eV, a small sphere of it in water absorbs with its most prominent peak at 4.04 eV, where its cross-section for each volume is 38 μm² per μm³ and ε is 0.96 + 6.8i for the polarisation that absorbs most. By 5 eV that cross-section has risen further, to 47. The sphere's plasmon needs ε₁ near −3.5 and a small ε₂.", "From 2.31 eV to 4.03 eV, ε₁ is negative for one polarisation and positive for another, and that is the widest of several such stretches. But to count as hyperbolic it has to be larger in size than ε₂ in both, and no such range is 0.05 eV wide. Within that stretch it comes nearest at 2.75 eV, where ε is 3.8 + 11i along a, −1.1 + 12i along b and −2.6 + 6.9i along c."]}, "run_times": {"this_property": ["r²SCAN single point with independent-particle optics (4 atoms, 756 k-points, 378-point k-mesh for the optics, 80 bands, k·p interpolation between the k-points): 55 s on 4 vCPUs (AMD EPYC)."]}}